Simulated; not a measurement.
{"material": "amorphous Si₀.₉B₀.₁O₀.₄₃N₁.₀₁ on 4H-SiC", "family": "amorphous insulators on GaN and silicon carbide", "design": {"channel": "4H-SiC", "host": "Si", "guest": "B", "share": 0.1, "nitrogen": 0.7}, "what": "one cell of amorphous Si₀.₉B₀.₁O₀.₄₃N₁.₀₁", "formula": "B5N53O22Si47", "method": "Quenched from the melt with the learned potential PET-MAD, which also gave the vibrations, and relaxed with its cell in r²SCAN (our DFT code). The gap with vibrations is from one snapshot, so its difference from the gap at rest is noisy. A gap is at Γ. It passes over one filled level for every 20 anions, and up to as many empty ones that are spread over fewer than ten atoms. The optical permittivity is from r²SCAN in VASP.", "check_against_measurements": {"summary": "Barriers for holes were compared with 18 photoemission values from three groups, mostly of simple oxides on GaN. A change of insulator within one group's values was 0.63 eV off, against 1.03 eV for predicting no change, but among the metal oxides alone it was hardly better than predicting no change. Barriers for electrons failed the same check (1.6 eV off, no better than no change), and oxynitrides, the interface's own dipole and the other properties are unchecked.", "properties": {"barrier for holes": {"bar": "missed, with an error in a change of 0.63 eV, where 0.5 was allowed and predicting no change gives 1.03", "least_change_taken_as_resolved": "0.65 eV"}}, "failed": {"barrier for electrons": "an error in a change of 1.63 eV, against a bar of 0.50 and 1.60 for predicting no change"}}, "known_limit": "Against 12 measured cases on GaN and SiC, ten of this method's conduction edges were within about 0.8 eV, as often high as low. MgO's was about 3 eV too low, and that of an oxide of Al and Ti 1.5 eV too high. So a change in the barrier for electrons between insulators was no better than predicting none.", "caveats": ["By our own rule, a cell is partly crystallised if its cations' strongest Bragg peak is over half a perfect crystal's. Glassy ones have 0.15 to 0.4 of it, and some lie between.", "The hybrid's gaps of these glasses can miss those of real films by about 2 eV either way. Silica's is 9.9 eV against a measured 8.9 (Afanas'ev and Stesmans, 2000), and MgO's barriers on GaN are 2.3 eV for holes and 0.1 for electrons, against a measured 1.2 and 2.8 (Supardan and colleagues, 2019)."], "quench_ps": 14.1, "partly_crystallised": false, "density_g_cm3": 2.615, "optical_permittivity_zz": 3.298, "gap_ev": {"r2scan": 3.782, "hse06": 4.733, "dielectric_dependent_pbe0": 5.971, "dielectric_dependent_pbe0_with_vibrations": 6.024}, "cations": {"B": {"anions_around": 2.8, "median_bond_angstrom": 1.441}, "Si": {"anions_around": 3.936, "median_bond_angstrom": 1.722}}, "largest_force_left_ev_angstrom": 0.03, "structure_from_learned_potential": {"lattice_angstrom": [[11.629, 0.0, 0.0], [0.0, 11.629, 0.0], [0.0, 0.0, 11.629]], "sites_fractional": [["N", 0.1399, 0.8849, 0.9839], ["Si", 0.2553, 0.4589, 0.3163], ["N", 0.0435, 0.6629, 0.5719], ["Si", 0.4793, 0.8959, 0.1118], ["N", 0.7677, 0.3531, 0.0719], ["O", 0.7812, 0.7798, 0.7037], ["N", 0.3648, 0.8642, 0.0272], ["O", 0.6012, 0.7634, 0.3903], ["Si", 0.8774, 0.9861, 0.4468], ["Si", 0.1858, 0.9041, 0.8465], ["N", 0.0538, 0.4377, 0.7009], ["N", 0.4568, 0.6468, 0.9126], ["N", 0.3733, 0.4138, 0.8195], ["N", 0.7066, 0.0496, 0.137], ["Si", 0.3474, 0.7406, 0.9482], ["O", 0.0914, 0.2999, 0.1178], ["Si", 0.3144, 0.2063, 0.5735], ["N", 0.1632, 0.3227, 0.8984], ["Si", 0.1593, 0.0695, 0.7253], ["Si", 0.3659, 0.3809, 0.6758], ["Si", 0.9758, 0.6176, 0.9644], ["Si", 0.3611, 0.9802, 0.322], ["Si", 0.339, 0.7482, 0.692], ["Si", 0.8377, 0.4136, 0.9602], ["Si", 0.326, 0.2188, 0.3112], ["Si", 0.0876, 0.2495, 0.2507], ["N", 0.4798, 0.7003, 0.684], ["Si", 0.7825, 0.5755, 0.51], ["Si", 0.2175, 0.5515, 0.0753], ["Si", 0.0712, 0.3735, 0.0014], ["O", 0.6237, 0.9775, 0.3246], ["N", 0.2358, 0.3302, 0.6067], ["N", 0.0977, 0.9421, 0.7414], ["N", 0.6752, 0.6074, 0.8099], ["Si", 0.9519, 0.1734, 0.626], ["N", 0.8944, 0.1762, 0.1297], ["O", 0.1928, 0.5201, 0.2091], ["O", 0.6045, 0.8267, 0.8261], ["N", 0.638, 0.5928, 0.5367], ["Si", 0.0247, 0.8654, 0.0712], ["Si", 0.8215, 0.2838, 0.1925], ["N", 0.7479, 0.9739, 0.5074], ["N", 0.2547, 0.0545, 0.8482], ["N", 0.6005, 0.8174, 0.138], ["Si", 0.6186, 0.3556, 0.0691], ["Si", 0.5867, 0.9828, 0.4821], ["Si", 0.9723, 0.7435, 0.455], ["Si", 0.9333, 0.3736, 0.4269], ["N", 0.9818, 0.2793, 0.5315], ["Si", 0.4294, 0.1696, 0.1226], ["N", 0.3412, 0.2096, 0.9954], ["N", 0.2845, 0.7893, 0.8234], ["N", 0.7341, 0.287, 0.2995], ["O", 0.9466, 0.0619, 0.5449], ["N", 0.4269, 0.2455, 0.6604], ["O", 0.4267, 0.6819, 0.4716], ["O", 0.839, 0.194, 0.7076], ["N", 0.3264, 0.095, 0.2332], ["O", 0.3619, 0.2102, 0.4443], ["Si", 0.3012, 0.3426, 0.9319], ["N", 0.5698, 0.4372, 0.9484], ["Si", 0.7473, 0.1262, 0.7914], ["Si", 0.6716, 0.8693, 0.7077], ["Si", 0.056, 0.322, 0.7983], ["N", 0.9448, 0.6329, 0.8167], ["N", 0.2486, 0.0806, 0.6034], ["O", 0.9729, 0.7379, 0.0363], ["O", 0.0524, 0.6746, 0.3602], ["B", 0.7206, 0.0192, 0.2592], ["O", 0.6321, 0.2055, 0.781], ["O", 0.2724, 0.6356, 0.6379], ["N", 0.2339, 0.9474, 0.3974], ["N", 0.2406, 0.5462, 0.435], ["N", 0.9552, 0.3455, 0.9114], ["O", 0.9616, 0.3185, 0.2917], ["Si", 0.4351, 0.5018, 0.9265], ["N", 0.5723, 0.2202, 0.0673], ["N", 0.3274, 0.4611, 0.0222], ["N", 0.615, 0.1134, 0.5668], ["Si", 0.5677, 0.46, 0.5353], ["Si", 0.9411, 0.0642, 0.2124], ["O", 0.6212, 0.3593, 0.6228], ["N", 0.4971, 0.0403, 0.0886], ["B", 0.7128, 0.0425, 0.6021], ["N", 0.0671, 0.0966, 0.2776], ["O", 0.3112, 0.8558, 0.6093], ["N", 0.8351, 0.0273, 0.3085], ["N", 0.0488, 0.4558, 0.4593], ["Si", 0.8242, 0.0704, 0.0501], ["Si", 0.0956, 0.3704, 0.5736], ["B", 0.7091, 0.3767, 0.3752], ["N", 0.2072, 0.3111, 0.313], ["Si", 0.5037, 0.393, 0.2802], ["N", 0.5862, 0.8616, 0.5841], ["B", 0.2997, 0.1252, 0.9242], ["Si", 0.1044, 0.5885, 0.4576], ["Si", 0.1089, 0.9417, 0.3256], ["N", 0.1227, 0.8653, 0.195], ["N", 0.0864, 0.5223, 0.0087], ["N", 0.8456, 0.5598, 0.6427], ["Si", 0.3062, 0.9647, 0.5267], ["Si", 0.8072, 0.652, 0.7502], ["O", 0.7918, 0.105, 0.9212], ["N", 0.4349, 0.2734, 0.2327], ["Si", 0.989, 0.5728, 0.6822], ["N", 0.0628, 0.1897, 0.726], ["N", 0.4276, 0.4739, 0.5792], ["O", 0.8632, 0.5443, 0.0084], ["Si", 0.6796, 0.4763, 0.8658], ["N", 0.5885, 0.4033, 0.4003], ["B", 0.6014, 0.1022, 0.0925], ["Si", 0.552, 0.723, 0.5278], ["N", 0.4229, 0.8719, 0.2513], ["N", 0.9274, 0.9709, 0.0926], ["Si", 0.3455, 0.5851, 0.5279], ["Si", 0.2308, 0.8336, 0.0919], ["O", 0.3929, 0.4725, 0.3081], ["O", 0.5743, 0.4407, 0.1701], ["Si", 0.5524, 0.6968, 0.8079], ["Si", 0.5647, 0.8297, 0.2765], ["Si", 0.5717, 0.227, 0.6526], ["N", 0.9876, 0.8865, 0.412], ["N", 0.4363, 0.9899, 0.4536], ["N", 0.7277, 0.003, 0.721], ["O", 0.8407, 0.6925, 0.4513], ["N", 0.8036, 0.4449, 0.4317], ["N", 0.2548, 0.6884, 0.0537]]}, "structure_after_r2scan": {"lattice_angstrom": [[11.731, 0.031, -0.071], [0.031, 11.565, 0.003], [-0.071, 0.003, 11.553]], "sites_fractional": [["N", 0.1313, 0.8818, 0.9821], ["Si", 0.258, 0.4568, 0.3219], ["N", 0.0455, 0.6608, 0.5745], ["Si", 0.4746, 0.8987, 0.1088], ["N", 0.7651, 0.3511, 0.0682], ["O", 0.7979, 0.7832, 0.7168], ["N", 0.3568, 0.8673, 0.03], ["O", 0.6124, 0.7676, 0.3822], ["Si", 0.855, 0.9801, 0.4441], ["Si", 0.1789, 0.9038, 0.8453], ["N", 0.0529, 0.4338, 0.6998], ["N", 0.4563, 0.6491, 0.916], ["N", 0.3706, 0.4173, 0.8193], ["N", 0.7068, 0.0581, 0.1259], ["Si", 0.3441, 0.7418, 0.9507], ["O", 0.0965, 0.2924, 0.1165], ["Si", 0.3162, 0.21, 0.5727], ["N", 0.1624, 0.3209, 0.8956], ["Si", 0.1567, 0.0685, 0.7208], ["Si", 0.3666, 0.3837, 0.6757], ["Si", 0.9785, 0.6127, 0.9703], ["Si", 0.3585, 0.9784, 0.3198], ["Si", 0.3445, 0.7618, 0.6975], ["Si", 0.8377, 0.4117, 0.9584], ["Si", 0.3267, 0.2166, 0.3091], ["Si", 0.0896, 0.2464, 0.2512], ["N", 0.4929, 0.7357, 0.7039], ["Si", 0.7893, 0.5688, 0.5104], ["Si", 0.2188, 0.5495, 0.0784], ["Si", 0.0721, 0.3686, 0.0014], ["O", 0.612, 0.0507, 0.3108], ["N", 0.2386, 0.3331, 0.6057], ["N", 0.0984, 0.939, 0.7319], ["N", 0.6795, 0.6089, 0.8127], ["Si", 0.9447, 0.1721, 0.6228], ["N", 0.8972, 0.1752, 0.1281], ["O", 0.198, 0.5203, 0.2135], ["O", 0.6261, 0.8281, 0.8514], ["N", 0.6445, 0.5852, 0.5293], ["Si", 0.0214, 0.8628, 0.0744], ["Si", 0.8236, 0.2839, 0.1885], ["N", 0.7144, 0.9597, 0.4974], ["N", 0.246, 0.0532, 0.8489], ["N", 0.5894, 0.8053, 0.1272], ["Si", 0.6175, 0.3568, 0.0669], ["Si", 0.5824, 0.033, 0.4469], ["Si", 0.9725, 0.7428, 0.4573], ["Si", 0.9378, 0.3715, 0.4229], ["N", 0.9847, 0.2739, 0.5266], ["Si", 0.4298, 0.1703, 0.1173], ["N", 0.3379, 0.2092, 0.9932], ["N", 0.2817, 0.792, 0.8253], ["N", 0.7385, 0.2849, 0.2962], ["O", 0.9119, 0.0595, 0.5475], ["N", 0.4287, 0.2484, 0.661], ["O", 0.44, 0.6819, 0.4747], ["O", 0.8362, 0.1983, 0.7074], ["N", 0.3245, 0.092, 0.2302], ["O", 0.3659, 0.2117, 0.4435], ["Si", 0.2987, 0.3437, 0.9303], ["N", 0.5701, 0.439, 0.9446], ["Si", 0.7483, 0.1243, 0.7865], ["Si", 0.6822, 0.8607, 0.7247], ["Si", 0.0529, 0.3181, 0.7973], ["N", 0.9494, 0.6279, 0.8218], ["N", 0.2492, 0.0852, 0.6017], ["O", 0.9728, 0.733, 0.0433], ["O", 0.0532, 0.676, 0.3621], ["B", 0.7145, 0.0478, 0.251], ["O", 0.632, 0.2019, 0.7835], ["O", 0.2907, 0.6445, 0.642], ["N", 0.2351, 0.9448, 0.3985], ["N", 0.2444, 0.5506, 0.4391], ["N", 0.9552, 0.3423, 0.9111], ["O", 0.9655, 0.3191, 0.2873], ["Si", 0.4346, 0.5019, 0.9279], ["N", 0.5665, 0.2229, 0.0617], ["N", 0.3275, 0.4609, 0.0228], ["N", 0.6153, 0.1263, 0.5619], ["Si", 0.5701, 0.4554, 0.5343], ["Si", 0.9375, 0.0628, 0.2162], ["O", 0.6239, 0.3644, 0.6326], ["N", 0.4978, 0.0402, 0.0842], ["B", 0.6927, 0.0331, 0.5963], ["N", 0.0635, 0.0937, 0.2833], ["O", 0.3253, 0.8654, 0.6096], ["N", 0.826, 0.0338, 0.3082], ["N", 0.053, 0.4539, 0.4571], ["Si", 0.8271, 0.0702, 0.0463], ["Si", 0.0966, 0.3667, 0.5733], ["B", 0.7129, 0.3716, 0.3746], ["N", 0.2087, 0.3088, 0.315], ["Si", 0.5043, 0.3879, 0.2806], ["N", 0.5747, 0.8034, 0.6299], ["B", 0.2936, 0.1239, 0.9246], ["Si", 0.1068, 0.5883, 0.4594], ["Si", 0.1057, 0.9434, 0.3293], ["N", 0.1217, 0.8667, 0.1967], ["N", 0.0886, 0.5175, 0.0134], ["N", 0.848, 0.559, 0.6461], ["Si", 0.3101, 0.9721, 0.5255], ["Si", 0.8138, 0.6499, 0.7564], ["O", 0.7997, 0.0966, 0.913], ["N", 0.4346, 0.27, 0.231], ["Si", 0.9916, 0.5706, 0.6852], ["N", 0.0589, 0.1862, 0.7219], ["N", 0.4333, 0.477, 0.5816], ["O", 0.8672, 0.539, 0.0117], ["Si", 0.6785, 0.4719, 0.8592], ["N", 0.5918, 0.3939, 0.4014], ["B", 0.6, 0.1056, 0.083], ["Si", 0.572, 0.7129, 0.5078], ["N", 0.4242, 0.8694, 0.2519], ["N", 0.9242, 0.9676, 0.0965], ["Si", 0.3524, 0.5888, 0.5289], ["Si", 0.2245, 0.833, 0.0915], ["O", 0.3956, 0.4679, 0.3161], ["O", 0.5718, 0.4399, 0.1704], ["Si", 0.5634, 0.7032, 0.8305], ["Si", 0.5506, 0.7988, 0.2623], ["Si", 0.5719, 0.2325, 0.6571], ["N", 0.9777, 0.8875, 0.4139], ["N", 0.4393, 0.9955, 0.4502], ["N", 0.7182, 0.0009, 0.7138], ["O", 0.8428, 0.6887, 0.4534], ["N", 0.8079, 0.4409, 0.4309], ["N", 0.2543, 0.6873, 0.0552]]}, "run_times": ["r²SCAN and HSE06 on the channel's crystal in our DFT code (8 atoms): 8 s on 16 vCPUs (Intel Xeon).", "melt, quench and vibrations of the glass with PET-MAD, 6 runs (127 atoms): 2,430 to 2,977 s each on 4 vCPUs (AMD EPYC).", "r²SCAN relaxation of the glass in our DFT code, 5 runs (127 atoms): 113 to 867 s each on 16 vCPUs (AMD EPYC, Intel Xeon).", "levels of the glass in our DFT code, once with HSE06 and twice with dielectric-dependent PBE0, 5 runs (127 atoms): 139 to 190 s each on 16 vCPUs (AMD EPYC).", "r²SCAN relaxation of the glass in our DFT code, with no result: 272 s on 16 vCPUs (AMD EPYC).", "melt and quench of the insulator on the channel with PET-MAD, 10 runs (299 atoms): 1,435 to 1,891 s each on 16 vCPUs (AMD EPYC, Intel Xeon).", "r²SCAN relaxation of the stack in our DFT code, 10 runs (395 atoms): 134 to 508 s each on 16 vCPUs (AMD EPYC, Intel Xeon)."]}